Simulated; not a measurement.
{"material": "R32 Ni₃S₂(01-12) on P2₁/m MoTe₂(001)", "family": "joints between two conductors", "design": {"substrate": "MoTe2 P2_1/m", "film": "Ni3S2", "fit": 1}, "method": "One abrupt interface between two stoichiometric slabs in vacuum, at 0 K, with the film strained to the substrate. Indices are on the axes of each space group's standard setting. Each crystal was relaxed beforehand in r²SCAN+rVV10 in VASP. The learned potential PET-MAD ranked its faces and endings, and with D3 chose the arrangement, and but for magnetic metals and some other magnets set the film's thinning and inner displacements and each slab's far face, which DFT holds as they are. r²SCAN+rVV10 in our DFT code (PAW, 480 eV, dipole correction) relaxed up to 6 Å on each side of the interface, and the same atoms of each slab alone, for up to three pairs of endings. The values are those of the pair with the highest work of separation less the cost of its two cuts, which is the potential's less what the bare slabs gain in DFT.", "check_against_measurements": {"summary": "The works were compared with published values for 30 pairs. The 6 pairs of solid elements, whose values rest on estimated surface energies, were 0.27 J/m² off (root mean square), but the 24 of a metal on a carbide, nitride or boride, mostly measured as liquid drops and then raised by 28% (the median by which the solid metals' calculated surface energies exceed their liquids' measured surface tensions), were 1.3 J/m² too high on average, and their differences hardly beat predicting none (1.15 against 1.26 J/m²). The work functions of 41 faces, nearly all of elements, were 0.31 eV off, and 0.11 eV too low on average. Works between other compounds, and the distance, are unchecked. About a fifth of the library was added after this comparison: most of its magnets, ordered alloys and semimetals, every crystal of over 24 atoms, and those with Pr, Nd or a noble gas.", "properties": {"work of separation": {"bar": "missed, with an error in a change of 1.18 J/m², against a bar of 0.45 and 1.44 for predicting no change", "least_change_taken_as_resolved": "1.45 J/m²"}, "contact potential": {"bar": "missed, with an error in a change of 0.41 eV, against a bar of 0.30 and 0.82 for predicting no change", "least_change_taken_as_resolved": "0.45 eV"}}}, "warnings": ["Nothing tests how far the two crystals would react in time, or whether this interface could be grown. Other faces, endings or oxygen contents can give very different values."], "caution": "Some of these results are doubtful; see the notes after them.", "substrate": {"formula": "MoTe2", "space_group": "P2_1/m", "lattice_lengths_A": [6.331, 3.497, 14.167], "face": "(001)", "cells_in_the_ending": 1, "outer_planes_before_relaxing": "Te, Te at 0.6 Å, Mo₂ at 2.1 Å", "on_the_relaxed_bare_face": "each element's outermost atom lies at a depth of 0.0 Å for Te and 1.9 Å for Mo", "bare_work_function_eV": 4.77}, "film": {"formula": "Ni3S2", "space_group": "R32", "lattice_lengths_A": [5.659, 5.659, 7.032], "face": "(01-12)", "cells_in_the_ending": 1, "outer_planes_before_relaxing": "Ni, Ni at 0.7 Å, S₂ at 1.4 Å, Ni at 2.1 Å", "on_the_relaxed_bare_face": "each element's outermost atom lies at a depth of 0.0 Å for S and 0.3 Å for Ni", "note": "The lattice lengths are the unstrained crystal's, and the bare levels the strained film's.", "bare_work_function_eV": 4.93}, "fit": "5 cells of Ni₃S₂(01-12) on 5 of MoTe₂(001), with [21-3-2] along [120], in 110.7 Å² and 185 atoms; the film is strained by +2.0% and −4.6% in the plane and +1.7% along its normal", "values": {"work_of_separation_J_per_m2": 0.86, "shortest_distance_across_A": 2.45, "contact_potential_eV": 0.16}, "standard_errors": {"contact_potential_eV": 0.02}, "definitions": {"work_of_separation_J_per_m2": "The energy to part the interface into two relaxed slabs, with the film still strained.", "shortest_distance_across_A": "The shortest distance between an atom of the substrate and one of the film.", "contact_potential_eV": "The film's work function less the substrate's, on the bare faces that join.", "standard_errors": "Rough allowances for tied endings, a field in a slab, charge in r²SCAN's bands or a semimetal's gap on the k-mesh. They aren't statistical, and leave out the method's own error."}, "search": ["the learned potential PET-MAD, with D3's dispersion, relaxed 96 placings of 6 pairs of endings, and has a work of separation of 0.94 J/m² for this one", "MoTe₂ ends, before relaxing and in one cell of its face, in Te, Te at 0.6 Å, Mo₂ at 2.1 Å", "Ni₃S₂ ends, before relaxing and in one cell of its face, in Ni, Ni at 0.7 Å, S₂ at 1.4 Å, Ni at 2.1 Å", "Ni₃S₂ is chiral, and the search may have laid it in either hand"], "other_endings": ["in the same DFT with MoTe₂ ending in another arrangement of the same planes, which ranks 0.00 J/m² behind: contact potential +0.19 eV and work of separation 0.86 J/m², with a bare work function of 4.74 eV for MoTe₂ and Ni–Te nearest across (its joined cell's furthest atom, of Ni, moved 1.36 Å; less sure, for a rearranged joined cell and a rearranged bare slab)", "in the same DFT with MoTe₂ ending in another arrangement of the same planes and Ni₃S₂ ending in Ni, S₂ at 0.7 Å, Ni at 1.4 Å, Ni at 2.1 Å, which ranks 0.25 J/m² behind: contact potential +0.54 eV and work of separation 0.51 J/m², with a bare work function of 4.74 eV for MoTe₂, a bare work function of 5.28 eV for Ni₃S₂ and Ni–Te nearest across (its joined cell's furthest atom, of Te, moved 0.48 Å)", "another pair of endings ties with the first, in this ranking or in the potential's alone, so its values could have come first"], "bonding": "shortest distance across 2.45 Å (Ni–Te, the film's atom first); contacts within 1.17 times their covalent radii and 0.7 Å of both atoms' shortest: Ni–Te 12.6 per nm² at 2.45–2.80 Å, Ni–Mo 0.9 per nm² at 3.14 Å", "structure": {"cell_A": [[-6.995, 6.331, 0.0], [-10.492, -6.331, 0.0], [0.0, 0.0, 40.32]], "symbols": "Te Te Mo Mo Te Te Te Te Mo Mo Te Te Te Te Mo Mo Te Te Te Te Mo Mo Te Te Te Te Mo Mo Te Te Te Te Mo Mo Te Te Te Te Mo Mo Te Te Te Te Mo Mo Te Te Te Te Mo Mo Te Te Te Te Mo Mo Te Te Ni S S Ni Ni Ni S S Ni Ni Ni S S Ni Ni Ni S S Ni Ni Ni S S Ni Ni Ni S S Ni Ni Ni S S Ni Ni Ni S S Ni Ni Ni S S Ni Ni Ni S S Ni Ni Ni S S Ni Ni Ni S S Ni Ni Ni S S Ni Ni Ni S S Ni Ni Ni S S Ni Ni Ni S S Ni Ni Ni S S Ni Ni Ni S S Ni Ni Ni S S Ni Ni Ni S S Ni Ni Ni S S Ni Ni Ni S S Ni Ni Ni S S Ni Ni Ni S S Ni Ni Ni S S Ni Ni", "substrate_atoms": 60, "positions_from_the_learned_potential_A": [[-6.12, -1.29, 7.14], [-11.36, 1.9, 7.71], [-4.37, -1.95, 9.09], [-13.12, 0.33, 9.29], [-6.12, -3.53, 10.64], [-4.37, -0.33, 11.24], [-11.39, 3.51, 14.26], [-6.17, 0.26, 14.8], [-6.34, -2.24, 16.13], [-11.29, 1.83, 16.31], [-4.3, -0.8, 17.38], [-13.12, 2.45, 18.19], [-2.62, -1.29, 7.14], [-7.87, 1.9, 7.71], [-7.87, 4.38, 9.09], [-9.62, 0.33, 9.29], [-9.62, 2.8, 10.64], [-0.87, -0.33, 11.24], [-7.81, 3.26, 14.05], [-2.45, 0.16, 14.57], [-9.37, 4.05, 16.05], [-8.08, 1.74, 16.29], [-7.76, 5.52, 17.73], [-9.68, 2.53, 18.35], [-6.12, 5.04, 7.14], [-4.37, 1.9, 7.71], [-14.86, -1.95, 9.09], [-6.12, 0.33, 9.29], [-6.12, 2.8, 10.64], [-14.86, -0.33, 11.24], [-4.33, 3.4, 14.07], [-16.61, 0.18, 14.67], [-6.13, 3.99, 16.02], [-4.08, 1.69, 16.09], [-14.91, -0.74, 17.5], [-5.97, 2.18, 17.99], [-13.11, -1.29, 7.14], [-11.36, -4.43, 7.71], [-11.36, -1.95, 9.09], [-2.62, 0.33, 9.29], [-13.11, -3.53, 10.64], [-11.37, -0.33, 11.24], [-11.33, -2.95, 14.16], [-13.1, 0.29, 14.74], [-13.08, -2.26, 16.05], [-11.33, -4.63, 16.27], [-11.48, -0.63, 17.68], [-13.05, -3.86, 18.15], [-9.61, -1.29, 7.14], [-7.87, -4.43, 7.71], [-7.87, -1.95, 9.09], [-16.61, 0.33, 9.29], [-9.62, -3.53, 10.64], [-7.87, -0.33, 11.24], [-7.96, -2.93, 14.14], [-9.69, 0.23, 14.71], [-9.66, -2.25, 16.16], [-7.96, -4.57, 16.27], [-7.97, -0.7, 17.77], [-9.64, -3.99, 18.29], [-3.22, 0.4, 33.18], [-2.71, 2.43, 33.0], [-10.03, -5.49, 32.74], [-11.18, -3.74, 32.18], [-3.55, -1.2, 31.35], [-10.77, -5.66, 30.63], [-5.45, 1.43, 29.9], [-2.32, 0.07, 29.89], [-3.39, 1.83, 29.18], [-7.73, 5.81, 28.46], [-3.05, -0.05, 27.69], [-2.64, 1.99, 27.0], [-5.1, -0.59, 27.0], [-11.07, -3.9, 26.28], [-3.52, -1.22, 25.54], [-10.75, -5.79, 24.79], [-5.43, 1.31, 24.12], [-2.3, -0.02, 24.1], [-3.38, 1.72, 23.39], [-7.75, 5.7, 22.63], [-3.09, -0.2, 21.83], [-2.67, 1.89, 21.3], [-5.05, -0.76, 20.92], [-11.08, -3.99, 20.5], [-3.43, -1.59, 19.65], [-8.12, -4.66, 33.18], [-7.6, -2.63, 33.0], [-11.43, 2.11, 32.74], [-5.58, -2.47, 32.18], [-15.44, 0.07, 31.35], [-12.17, 1.94, 30.63], [-10.35, -3.63, 29.9], [-14.21, 1.34, 29.89], [-8.28, -3.23, 29.18], [-12.63, 0.74, 28.46], [-14.94, 1.22, 27.69], [-7.54, -3.07, 27.0], [-10.0, -5.65, 27.0], [-5.47, -2.63, 26.28], [-15.41, 0.05, 25.54], [-12.14, 1.81, 24.78], [-10.34, -3.75, 24.11], [-14.2, 1.28, 24.08], [-8.29, -3.27, 23.35], [-12.63, 0.6, 22.62], [-14.98, 1.13, 21.89], [-7.51, -3.15, 21.27], [-10.03, -5.77, 21.17], [-5.48, -2.88, 20.51], [-15.47, -0.15, 19.84], [-9.52, 2.94, 33.18], [-9.0, 4.96, 33.0], [-5.83, 3.37, 32.74], [-6.98, 5.12, 32.18], [-9.84, 1.34, 31.35], [-6.58, 3.2, 30.63], [-4.76, -2.36, 29.9], [-8.61, 2.61, 29.89], [-9.68, 4.36, 29.18], [-7.03, 2.01, 28.46], [-9.35, 2.48, 27.69], [-8.93, 4.52, 27.0], [-11.4, 1.94, 27.0], [-6.87, 4.96, 26.28], [-9.82, 1.31, 25.54], [-6.55, 3.08, 24.82], [-4.75, -2.48, 24.08], [-8.6, 2.52, 24.13], [-9.68, 4.26, 23.38], [-6.99, 1.97, 22.7], [-9.34, 2.32, 21.96], [-8.98, 4.36, 21.22], [-11.37, 1.71, 21.2], [-7.06, 4.9, 20.35], [-9.74, 0.68, 20.15], [-14.41, -2.13, 33.18], [-13.9, -0.1, 33.0], [-10.73, -1.69, 32.74], [-11.88, 0.06, 32.18], [-4.25, 2.6, 31.35], [-11.47, -1.86, 30.63], [-6.15, 5.23, 29.9], [-13.51, -2.46, 29.89], [-14.58, -0.7, 29.18], [-11.93, -3.06, 28.46], [-14.25, -2.58, 27.69], [-13.83, -0.54, 27.0], [-5.8, 3.21, 27.0], [-11.77, -0.1, 26.28], [-4.22, 2.58, 25.54], [-11.45, -1.99, 24.8], [-6.14, 5.12, 24.1], [-13.5, -2.52, 24.12], [-14.56, -0.76, 23.4], [-11.94, -3.17, 22.67], [-14.28, -2.65, 21.96], [-13.88, -0.64, 21.17], [-5.85, 3.24, 21.23], [-11.89, -0.35, 20.38], [-4.27, 2.52, 19.91], [-8.82, -0.86, 33.18], [-8.3, 1.16, 33.0], [-5.13, -0.42, 32.74], [-6.28, 1.32, 32.18], [-9.14, -2.46, 31.35], [-5.88, -0.6, 30.63], [-11.05, 0.17, 29.9], [-7.92, -1.19, 29.89], [-8.98, 0.56, 29.18], [-6.33, -1.79, 28.46], [-8.65, -1.31, 27.69], [-8.24, 0.73, 27.0], [-10.7, -1.85, 27.0], [-6.17, 1.16, 26.28], [-9.12, -2.49, 25.54], [-5.84, -0.73, 24.79], [-11.02, 0.04, 24.1], [-7.86, -1.28, 24.15], [-8.92, 0.42, 23.37], [-6.34, -1.85, 22.6], [-8.71, -1.39, 21.63], [-8.01, 0.64, 21.3], [-10.75, -1.98, 21.21], [-6.09, 1.11, 20.56], [-9.83, -1.64, 19.26]], "relaxed_positions_A": [[-6.12, -1.29, 7.14], [-11.36, 1.9, 7.71], [-4.37, -1.95, 9.09], [-13.12, 0.33, 9.29], [-6.12, -3.53, 10.64], [-4.37, -0.33, 11.24], [-11.39, 3.37, 14.22], [-6.18, 0.17, 14.82], [-6.16, -2.31, 16.17], [-11.24, 1.8, 16.4], [-4.35, -0.73, 17.56], [-13.09, 2.46, 18.27], [-2.62, -1.29, 7.14], [-7.87, 1.9, 7.71], [-7.87, 4.38, 9.09], [-9.62, 0.33, 9.29], [-9.62, 2.8, 10.64], [-0.87, -0.33, 11.24], [-7.85, 3.32, 14.18], [-2.56, 0.19, 14.74], [-9.53, 4.03, 16.12], [-7.96, 1.71, 16.36], [-7.85, 5.52, 17.8], [-9.61, 2.52, 18.37], [-6.12, 5.04, 7.14], [-4.37, 1.9, 7.71], [-14.86, -1.95, 9.09], [-6.12, 0.33, 9.29], [-6.12, 2.8, 10.64], [-14.86, -0.33, 11.24], [-4.37, 3.42, 14.17], [-16.63, 0.19, 14.83], [-6.12, 3.99, 16.15], [-4.33, 1.73, 16.25], [-14.96, -0.76, 17.77], [-6.08, 2.26, 18.24], [-13.11, -1.29, 7.14], [-11.36, -4.43, 7.71], [-11.36, -1.95, 9.09], [-2.62, 0.33, 9.29], [-13.11, -3.53, 10.64], [-11.37, -0.33, 11.24], [-11.38, -2.92, 14.3], [-13.16, 0.29, 14.94], [-13.18, -2.26, 16.17], [-11.34, -4.61, 16.41], [-11.51, -0.61, 17.86], [-13.15, -3.9, 18.22], [-9.61, -1.29, 7.14], [-7.87, -4.43, 7.71], [-7.87, -1.95, 9.09], [-16.61, 0.33, 9.29], [-9.62, -3.53, 10.64], [-7.87, -0.33, 11.24], [-7.97, -2.97, 14.31], [-9.66, 0.16, 14.83], [-9.69, -2.29, 16.29], [-8.05, -4.59, 16.46], [-7.92, -0.71, 17.85], [-9.69, -3.97, 18.45], [-3.19, 0.32, 33.29], [-2.67, 2.34, 33.11], [-9.99, -5.58, 32.85], [-11.14, -3.83, 32.29], [-3.51, -1.28, 31.46], [-10.74, -5.75, 30.74], [-5.42, 1.35, 30.02], [-2.28, -0.01, 30.01], [-3.35, 1.74, 29.29], [-7.69, 5.72, 28.57], [-3.02, -0.14, 27.8], [-2.6, 1.9, 27.11], [-5.07, -0.68, 27.11], [-11.03, -3.99, 26.4], [-3.49, -1.31, 25.66], [-10.71, -5.88, 24.89], [-5.39, 1.23, 24.21], [-2.27, -0.09, 24.23], [-3.33, 1.67, 23.52], [-7.73, 5.62, 22.73], [-3.07, -0.22, 21.97], [-2.62, 1.85, 21.41], [-5.07, -0.77, 21.07], [-10.84, -4.07, 20.72], [-3.43, -1.53, 19.77], [-8.08, -4.75, 33.29], [-7.57, -2.72, 33.11], [-11.39, 2.02, 32.85], [-5.55, -2.56, 32.29], [-15.4, -0.02, 31.46], [-12.14, 1.85, 30.74], [-10.31, -3.72, 30.02], [-14.17, 1.25, 30.01], [-8.25, -3.32, 29.29], [-12.59, 0.66, 28.57], [-14.91, 1.13, 27.8], [-7.5, -3.16, 27.11], [-9.96, -5.74, 27.11], [-5.43, -2.72, 26.4], [-15.38, -0.04, 25.66], [-12.1, 1.72, 24.89], [-10.28, -3.84, 24.23], [-14.13, 1.19, 24.21], [-8.22, -3.41, 23.46], [-12.56, 0.53, 22.72], [-14.94, 0.99, 21.92], [-7.45, -3.26, 21.35], [-9.97, -5.97, 21.25], [-5.41, -2.9, 20.59], [-15.45, -0.93, 20.22], [-9.48, 2.85, 33.29], [-8.96, 4.88, 33.11], [-5.8, 3.29, 32.85], [-6.95, 5.04, 32.29], [-9.81, 1.25, 31.46], [-6.54, 3.11, 30.74], [-4.72, -2.45, 30.02], [-8.58, 2.52, 30.01], [-9.64, 4.28, 29.29], [-6.99, 1.92, 28.57], [-9.31, 2.4, 27.8], [-8.9, 4.44, 27.11], [-11.36, 1.86, 27.11], [-6.83, 4.88, 26.4], [-9.78, 1.23, 25.66], [-6.51, 3.0, 24.93], [-4.7, -2.57, 24.21], [-8.56, 2.46, 24.25], [-9.66, 4.21, 23.5], [-6.97, 1.89, 22.79], [-9.33, 2.22, 22.1], [-9.09, 4.26, 21.35], [-11.31, 1.67, 21.28], [-7.29, 4.84, 20.35], [-9.66, 0.73, 20.15], [-14.38, -2.21, 33.29], [-13.86, -0.19, 33.11], [-10.69, -1.78, 32.85], [-11.84, -0.03, 32.29], [-4.21, 2.52, 31.46], [-11.44, -1.95, 30.74], [-6.12, 5.14, 30.02], [-13.47, -2.54, 30.01], [-14.54, -0.79, 29.29], [-11.89, -3.14, 28.57], [-14.21, -2.67, 27.8], [-13.79, -0.63, 27.11], [-5.76, 3.12, 27.11], [-11.73, -0.19, 26.4], [-4.19, 2.49, 25.66], [-11.4, -2.08, 24.91], [-6.1, 5.03, 24.22], [-13.46, -2.6, 24.26], [-14.51, -0.82, 23.53], [-11.87, -3.26, 22.78], [-14.22, -2.68, 22.09], [-13.68, -0.73, 21.31], [-5.87, 3.29, 21.36], [-11.75, -0.4, 20.48], [-4.29, 2.71, 20.02], [-8.78, -0.95, 33.29], [-8.27, 1.08, 33.11], [-5.1, -0.51, 32.85], [-6.25, 1.24, 32.29], [-9.11, -2.55, 31.46], [-5.84, -0.68, 30.74], [-11.01, 0.08, 30.02], [-7.88, -1.28, 30.01], [-8.94, 0.48, 29.29], [-6.29, -1.88, 28.57], [-8.61, -1.4, 27.8], [-8.2, 0.64, 27.11], [-10.66, -1.94, 27.11], [-6.13, 1.08, 26.4], [-9.08, -2.57, 25.66], [-5.8, -0.81, 24.89], [-10.97, -0.05, 24.22], [-7.82, -1.38, 24.22], [-8.89, 0.36, 23.53], [-6.25, -1.97, 22.71], [-8.57, -1.49, 21.91], [-8.01, 0.56, 21.4], [-10.62, -2.03, 21.37], [-6.07, 1.13, 20.65], [-9.77, -1.6, 19.35]], "largest_force_eV_per_A": 0.048}, "notes_on_the_results": {"warnings": ["MoTe₂ has few states at its Fermi level, which its faces, strain or doping can therefore move, and it's calculated without spin–orbit coupling.", "The joined cell has rearranged, moving an atom of Ni in Ni₃S₂ by 1.4 Å, and another search could end elsewhere.", "Alone, the slab of Ni₃S₂ has rearranged, moving an atom of Ni by 1.7 Å. Its bare levels are that slab's, and the work is measured against it."]}, "run_times": ["structure search with the learned potential PET-MAD and D3 (185 atoms): 656 s on 16 vCPUs (AMD EPYC).", "r²SCAN+rVV10 relaxation of a slab in our DFT code, 7 runs (60 to 185 atoms): 75 to 1,456 s each on 16 vCPUs (AMD EPYC, Intel Xeon).", "r²SCAN+rVV10 single point of a slab in our DFT code, 3 runs (185 atoms): 584 to 740 s each on 60 vCPUs (AMD EPYC, Intel Xeon).", "r²SCAN+rVV10 single point of a slab in our DFT code, 4 runs (60 to 125 atoms): 193 to 415 s each on 16 vCPUs (AMD EPYC, Intel Xeon)."]}